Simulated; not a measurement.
{"formula": "TlNiTeO6", "space_group": "P4_2nm", "property": "orbital make-up of the electronic states", "method": {"name": "r²SCAN+U (U = 2.4 eV on Ni), with Löwdin's projections of the states", "program": "our DFT code", "known_error": "In our tests on eleven compounds of Cr to Ni, VASP's U, which acts on other orbitals than our DFT code's, gave the d states 1 to 9 points more of the valence edge, in one made the lowest empty state another band's, and moved the d states' centre up by up to 0.4 eV and the anion's p down by up to 0.6 in the five where those were compared, while another choice of orbitals often changes a share by 10 to 60% of itself."}, "notes": ["Our DFT code projects the states on free atoms' orbitals, made orthogonal by Löwdin's method, and our own script averages over energy, so counts and shares are approximate.", "A shell's centre is the mean energy of the middle 80% of its filled states, over all its element's atoms, and its marks are the means around their 10% and 90% points. Its count includes its share of the bonds, so a formally empty shell has one too.", "What a shell has below the lowest energy that is counted, as in the 2s bands of N, O and F, is left out, so its count can be short.", "Energies are from the valence-band top, and states are counted down to −12 eV, or −17 for Tl 6s and Te 5s. A shell may have gaps between its marks, so its centre is a mean and needn't be a level. Weight in a distant band can pull a mark far out, and the centre too.", "The U lowers the filled states of the shell that it acts on and raises the empty ones, so these figures depend on its size.", "The shares of the highest filled and the lowest empty state are means over any states that are degenerate with them. Those within 0.3 eV can differ, since a flatter band nearby can outweigh that state.", "The rest of the states lies in shells that aren't named, such as most elements' outer s, or in no orbital, as between the atoms. Most metals' empty p shells aren't projected on, so their neighbours' counts and shares take in part of that weight.", "These states are calculated without spin–orbit coupling, which would split Te 5p and Tl 6p.", "The remaining notes are on the crystal's structure and ground state.", "In our tests on oxides of divalent Mn or Ni, the gap in r²SCAN with a U was mostly too narrow, by up to 1.8 eV.", "r²SCAN+U can choose the wrong magnetic order, or give one to a crystal that really has none."], "caution": "The crystal's structure or ground state is in some doubt; see the notes after the results.", "structure": {"cell": {"a": 4.784, "c": 9.376}, "sites": [["Tl", "2a", 0, 0, 0], ["Ni", "2a", 0, 0, 0.3338], ["Te", "2a", 0, 0, 0.667], ["O", "4c", 0.1732, 0.1732, 0.5007], ["O", "4c", 0.1976, 0.1976, 0.812], ["O", "4c", 0.21, 0.21, 0.1768]], "relaxed_in": "r²SCAN+U (U = 2.4 eV on Ni)", "starting_structure": "a calculated one from the Alexandria database"}, "values": {"filled_shells": {"Tl 6s": {"electrons_per_atom": 0.7, "centre_eV": -5.82, "lower_mark_eV": -7.7, "upper_mark_eV": -3.0}, "Tl 6p": {"electrons_per_atom": 0.7, "centre_eV": -3.71, "lower_mark_eV": -6.5, "upper_mark_eV": -1.5}, "Ni 3d": {"electrons_per_atom": 8.1, "centre_eV": -3.04, "lower_mark_eV": -5.3, "upper_mark_eV": -1.0}, "Te 5s": {"electrons_per_atom": 0.7, "centre_eV": -9.79, "lower_mark_eV": -10.8, "upper_mark_eV": -7.5}, "Te 5p": {"electrons_per_atom": 1.3, "centre_eV": -5.46, "lower_mark_eV": -7.4, "upper_mark_eV": -2.9}, "O 2p": {"electrons_per_atom": 5.0, "centre_eV": -2.72, "lower_mark_eV": -6.5, "upper_mark_eV": -0.5}}, "shares_within_0.3_eV_of_the_valence_band_top_percent": {"O 2p": 87, "Ni 3d": 9, "the rest": 3}, "shares_within_0.3_eV_of_the_conduction_band_bottom_percent": {"O 2p": 75, "Ni 3d": 19, "Tl 6p": 1, "Te 5p": 1, "the rest": 5}, "shares_of_the_highest_filled_state_percent": {"O 2p": 99, "the rest": 1}, "shares_of_the_lowest_empty_state_percent": {"O 2p": 71, "Ni 3d": 22, "Tl 6p": 1, "Te 5p": 1, "the rest": 5}}, "ground_state": {"method": "r²SCAN+U", "program": "our DFT code", "energy_above_hull_meV_per_atom": 120, "magnetic_order": "antiferromagnetic"}, "notes_on_the_results": {"notes": ["The remaining notes are on the crystal's structure and ground state.", "The electrons with a U may settle in several states, and this is the lowest that a search found in this cell.", "The ground state's band edges weren't searched for again with spin–orbit coupling, so its gap with that may be too wide."]}, "run_times": {"this_property": ["Our DFT code, r²SCAN+U single point with density of states (36 atoms, 5×5×5 k-mesh, 9×9×9 k-mesh for the density of states, spin-polarised): 3.0 min on 16 vCPUs (Intel Xeon)."]}}